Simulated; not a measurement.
{"formula": "TlPuV2O8", "space_group": "C2/m", "property": "electric field gradients and quadrupole couplings", "method": {"name": "r²SCAN+U (U = 1 eV on Pu and 1 eV on V)", "program": "dft", "known_error": "In our tests on 74 crystals, none a known magnet or with a U, 83 quadrupole couplings lay typically 10% from the measured ones, but small ones can be far off, and in four salts with nearly degenerate d orbitals Fe's Mössbauer splittings were mostly 1.6 to 3 times too large."}, "notes": ["The gradients are for atoms at rest. Vzz is the tensor's principal value of largest size. A coupling is the size of eQVzz/h, for the isotope's tabulated quadrupole moment Q (Stone, IAEA, INDC(NDS)-0833, 2021). A site's number counts its element's sites in the structure's order.", "Spin–orbit coupling is left out, which can move the gradients at and beside Tl and Pu. In our tests it moved some heavy elements' by next to nothing, and Bi's in Bi₂Se₃ by over half.", "We haven't compared a gradient at Tl with measurement, so the known error doesn't cover it.", "The gradients are those of the magnetic state, whose order, uneven filling of the orbitals or slight distortion can give a site a gradient or an asymmetry that the structure's symmetry forbids. Where it makes a site's atoms differ, the largest is given. An NQR line leaves out the hyperfine field of that order, which would split it.", "The remaining notes are on the crystal's structure and ground state.", "r²SCAN+U can choose the wrong magnetic order, or give one to a crystal that really has none."], "caution": "The crystal's structure or ground state is in some doubt; see the notes after the results.", "values": {"sites": {"Tl": {"Vzz_1e21_V_per_m2": -7.58, "asymmetry": 0.26}, "Pu": {"Vzz_1e21_V_per_m2": null}, "V": {"Vzz_1e21_V_per_m2": -3.05, "asymmetry": 0.67, "Vzz_axis": "towards a neighbouring O", "isotope": "51V", "quadrupole_coupling_size_MHz": 3.83, "highest_NQR_line_MHz": 0.783}, "O1": {"Vzz_1e21_V_per_m2": 3.85, "asymmetry": 0.19, "isotope": "17O", "quadrupole_coupling_size_MHz": 2.38, "highest_NQR_line_MHz": 0.71}, "O2": {"Vzz_1e21_V_per_m2": 0.6, "asymmetry": 0.38, "isotope": "17O", "quadrupole_coupling_size_MHz": 0.368, "highest_NQR_line_MHz": 0.108}, "O3": {"Vzz_1e21_V_per_m2": 3.98, "asymmetry": 0.42, "isotope": "17O", "quadrupole_coupling_size_MHz": 2.47, "highest_NQR_line_MHz": 0.716}}}, "structure": {"cell": {"a": 9.169, "b": 5.872, "c": 8.04, "beta": 92.76}, "sites": [["Tl", "2a", 0, 0, 0], ["Pu", "2c", 0, 0, 0.5], ["V", "4i", 0.3679, 0, 0.7134], ["O", "4i", 0.227, 0, 0.562], ["O", "4i", 0.3073, 0, 0.8985], ["O", "8j", 0.0276, 0.252, 0.313]], "relaxed_in": "r²SCAN+U (U = 1 eV on Pu and 1 eV on V)", "starting_structure": "a calculated one from the Alexandria database"}, "ground_state": {"method": "r²SCAN+U", "program": "dft", "energy_above_hull_meV_per_atom": 67, "magnetic_order": "ferromagnetic", "kind_of_order_is_decided_in_this_method": false}, "notes_on_the_results": {"notes": ["In 10²¹ V/m², Vzz comes out as −7.74 (asymmetry 0.42) at Pu. That isn't given as a value, since the f shell may be partly filled, and this calculation can't be relied on for which of its orbitals are filled.", "By Löwdin's projections, V's d orbitals hold 3.24 electrons, and dxy + dx²−y² − (dxz + dyz)/2 − dz² is −0.24, with z along the axis of Vzz. These counts move charge from anions to cations, so they compare only between sites with like neighbours, and to about 0.03 electron. A positive imbalance makes Vzz more positive, but uneven p orbitals, which aren't counted, often outweigh it.", "The remaining notes are on the crystal's structure and ground state.", "The ground state's moments on plutonium are the spins alone, without the orbital moments that spin–orbit coupling brings. The real moments on plutonium, and their order, may be quite different, or they may vanish.", "The magnetic order is undecided, since the lowest states are too close to rank with confidence.", "The electrons with a U may settle in several states, and this is the lowest that a search found in this cell."]}, "run_times": {"this_property": ["r²SCAN+U single point with electric field gradients (12 atoms, 196 k-points, spin-polarised): 35 s on 16 vCPUs (Intel Xeon).", "r²SCAN+U single point (12 atoms, 196 k-points, spin-polarised): 35 s on 16 vCPUs (Intel Xeon).", "Together these used 19 vCPU-minutes."]}}